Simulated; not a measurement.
{"material": "amorphous SiO₂/largely crystalline HfO₂ with an oxide layer of 75% Sn and 25% Ca", "family": "dipole layers between amorphous silica and largely crystalline hafnia", "design": {"dopant": "Ca", "codopant": "Sn", "share": 75}, "added_cations_1e14_per_cm2": {"Ca": 1.81, "Sn": 5.44}, "method": "Learned potentials made this structure. NEP89 quenched the two films, and PET-MAD relaxed them, and then, with every mass set to 25 u, melted the middle of the stack at 5000 K, held it at 3200 K for 4.5 ps, cooled it to 1400 K in 9 ps and then to 100 K, and relaxed it. r²SCAN at 500 eV (PAW, Γ point, dipole correction) then relaxed it for up to 12 steps, towards 0.12 eV/Å. Atoms tagged 0 stayed where the potentials put them, and those tagged 2 moved as one body. The undoped stacks' and crystalline oxides' values were calculated beforehand in the DFT code, with the same PAW files. A threshold shift is the vacuum step of a blank, which is the same stack with a layer of HfO₂, less this stack's.", "check_against_measurements": "This method missed its check: for six elements, differences between mean shifts were 0.32 V off, where 0.25 was allowed and predicting no change gives 0.44. That supports a large change's direction, and not its size. The other quantities are unchecked. No measured shift was compared for Ca. No measured shift was compared for Sn.", "limits": "There is no silicon channel, gate metal or fixed charge, and the layer was put at the interface by hand. The potentials have no explicit long-range electrostatics. PET-MAD's energies favour large dipoles more than r²SCAN's do, so it probably exaggerates differences between layers. The slab's free faces can set its gap. The melt's height is fixed by an assumed volume for each oxide, which the added thickness mostly repeats.", "note": "This is one small glass. Its step scatters from glass to glass by 0.6 to 1.2 V, depending on the layer, so only the mean of many is a prediction. A state's shares are as the DFT code divides it among the atoms, and another division would give other shares.", "zero_of_the_shifts": "The blank only adds HfO₂ to HfO₂, which should shift nothing, yet its vacuum step lies 0.26 ± 0.05 V from that of the stack with no layer, for an unknown cause. So the zero of these shifts is unsure by about that much, and those from the blank were mostly more negative than the measured ones. This layer's mean shift is negative from the blank and positive from the stack with no layer, so the calculation doesn't show which way it moves a threshold.", "threshold_shift_of_all_cells_V": {"mean": -0.205, "standard_error": 0.081, "cells": 120, "mean_from_the_stack_with_no_layer": 0.043}, "r2SCAN": {"vacuum_step_hafnia_less_silica_eV": -2.516, "slab_gap_eV": 2.239, "highest_filled_state_shares": {"O": 0.96, "Si": 0.04, "Hf": 0.0, "Sn": 0.0, "Ca": 0.0}, "lowest_empty_state_shares": {"O": 0.56, "Si": 0.02, "Hf": 0.09, "Sn": 0.33, "Ca": 0.0}, "threshold_shift_V": 1.127, "largest_force_left_eV_per_angstrom": 0.088, "dopants": {"Ca": {"effective_coordination_number": 5.4, "oxygen_bond_angstrom": 2.372, "share_of_its_oxygens_on_Si": 0.25, "share_of_its_oxygens_on_Hf": 0.75}, "Sn": {"effective_coordination_number": 5.11, "oxygen_bond_angstrom": 2.064, "share_of_its_oxygens_on_Si": 0.56, "share_of_its_oxygens_on_Hf": 0.48}}, "Si_O_Si_bridges": 37, "oxygens_on_one_Si": 22, "O_O_bonds": 0}, "structure_from_the_learned_potentials": {"cell_angstrom": [10.5, 10.5, 29.0], "elements": "O O O Si O O Si Si O O O O O O Si O O Si Si O O O Si O O Si Si Si Si O O O Si Si O O O O O O O O O Si O Si O O O O O O Si Si Si O Si O Si O Si O O Si O Si Si O O O O O O O Hf O O O Hf O O O Hf O O O O Hf Hf Hf O Hf Hf Hf O Hf Hf O Hf O Hf Hf O O O Hf Hf O O O O O Hf O O O Hf O O O Hf Hf O Hf O Hf Hf O O O O O O O O O Hf O O O O O O O Sn Ca O O Sn O Sn O O O O O O O Ca Sn O O Sn O Sn O", "tags": "0010101110110011100001100000111101010111100011001100110001111111000011002121222112111212221121211121112122122111121222122221211111122211222212121111111111111111111111", "positions_angstrom": [[1.993, 1.491, 8.759], [4.124, 2.274, 7.362], [7.072, 0.295, 16.778], [9.264, 4.665, 5.838], [8.117, 1.004, 10.518], [5.684, 2.677, 5.331], [6.149, 9.96, 8.669], [5.367, 4.095, 9.526], [0.149, 1.376, 10.766], [8.797, 4.752, 7.393], [1.315, 10.258, 15.294], [0.744, 5.579, 9.156], [2.145, 7.383, 7.823], [10.11, 0.345, 8.515], [6.953, 5.529, 11.199], [0.446, 7.96, 16.151], [3.823, 3.575, 9.436], [0.971, 0.713, 7.752], [4.201, 2.12, 5.757], [4.209, 0.537, 5.395], [8.827, 8.846, 5.848], [1.769, 5.261, 11.644], [9.457, 1.4, 9.664], [0.707, 1.694, 6.469], [6.186, 9.282, 5.827], [2.077, 8.446, 6.59], [9.853, 7.606, 6.158], [4.667, 9.713, 6.215], [1.895, 0.909, 14.259], [6.374, 9.762, 11.993], [5.936, 1.766, 12.255], [6.338, 4.608, 8.338], [0.854, 7.152, 8.787], [0.526, 2.21, 12.076], [7.365, 2.613, 7.462], [6.428, 2.987, 10.132], [4.688, 10.034, 7.804], [0.227, 8.825, 12.653], [1.261, 4.45, 14.017], [0.625, 8.045, 10.128], [0.538, 1.235, 13.379], [10.065, 7.369, 7.784], [2.804, 2.816, 5.184], [7.881, 3.848, 8.379], [5.714, 0.632, 9.704], [6.585, 1.498, 10.728], [1.689, 9.894, 7.194], [1.978, 3.761, 7.461], [2.048, 2.767, 12.086], [6.906, 7.077, 11.679], [3.549, 8.567, 5.914], [7.71, 10.076, 7.851], [4.521, 8.835, 15.753], [2.338, 4.253, 12.753], [2.926, 2.761, 8.33], [8.186, 3.61, 5.165], [1.425, 3.113, 6.075], [6.398, 8.655, 9.606], [8.614, 0.67, 16.326], [9.772, 6.513, 11.888], [7.066, 8.586, 11.107], [9.969, 3.491, 12.097], [3.194, 0.53, 13.393], [10.085, 8.057, 11.392], [9.304, 6.249, 5.421], [7.235, 2.443, 5.839], [7.643, 9.903, 6.24], [7.726, 0.898, 5.549], [9.169, 2.945, 9.176], [5.44, 5.268, 10.637], [0.268, 4.088, 5.505], [0.856, 7.983, 5.606], [8.32, 4.799, 23.782], [9.769, 8.136, 20.211], [1.776, 3.046, 23.406], [6.731, 4.255, 15.184], [8.318, 1.299, 23.778], [0.304, 10.047, 22.021], [9.691, 8.296, 22.308], [4.413, 1.47, 20.25], [6.944, 5.113, 20.028], [0.302, 3.048, 22.019], [1.092, 6.177, 19.919], [9.839, 0.311, 17.473], [9.749, 4.984, 20.222], [3.027, 10.054, 21.823], [7.087, 4.608, 12.569], [1.776, 10.047, 23.409], [1.777, 6.545, 23.402], [7.027, 6.546, 23.41], [2.169, 9.506, 18.054], [9.271, 6.875, 16.634], [4.443, 8.299, 22.305], [3.436, 10.137, 19.605], [3.071, 8.299, 23.775], [6.595, 9.197, 18.236], [8.302, 6.603, 19.568], [6.736, 7.766, 19.63], [7.023, 3.046, 23.407], [1.997, 2.096, 15.439], [6.596, 3.287, 19.861], [9.382, 10.038, 19.368], [0.628, 1.298, 23.835], [0.634, 2.742, 17.529], [3.071, 4.796, 23.773], [9.69, 1.297, 22.307], [10.248, 8.991, 14.532], [5.879, 8.3, 23.835], [5.552, 3.046, 22.017], [4.238, 8.475, 20.225], [2.652, 6.821, 18.956], [3.251, 7.865, 15.642], [5.16, 1.361, 16.833], [3.029, 6.548, 21.819], [5.442, 1.796, 14.753], [5.555, 6.548, 22.02], [4.438, 1.296, 22.307], [0.63, 4.8, 23.832], [3.899, 4.236, 13.266], [8.278, 10.047, 21.824], [7.026, 10.047, 23.407], [9.688, 4.797, 22.308], [8.321, 8.297, 23.78], [7.793, 3.858, 16.804], [0.63, 8.294, 23.833], [3.156, 2.889, 19.506], [2.067, 7.287, 17.07], [5.012, 10.478, 18.382], [0.08, 6.505, 18.267], [9.888, 1.343, 20.198], [3.483, 2.21, 17.602], [8.277, 6.547, 21.824], [0.305, 6.546, 22.013], [5.878, 4.797, 23.832], [1.554, 4.201, 19.684], [4.548, 4.29, 20.023], [4.442, 4.797, 22.303], [5.877, 1.296, 23.833], [3.024, 3.042, 21.82], [3.069, 1.298, 23.783], [7.601, 0.058, 19.352], [8.274, 3.05, 21.823], [5.437, 8.177, 16.941], [5.557, 10.048, 22.014], [1.073, 3.946, 15.919], [4.91, 6.483, 19.406], [8.976, 7.359, 14.727], [9.662, 4.821, 15.971], [5.189, 0.175, 13.399], [2.152, 5.362, 16.667], [5.714, 3.52, 13.622], [8.203, 5.099, 10.176], [8.539, 8.384, 17.861], [8.687, 8.778, 10.986], [5.364, 8.986, 14.376], [7.886, 5.768, 17.675], [6.115, 3.012, 17.856], [8.389, 3.158, 18.758], [9.08, 5.22, 13.706], [1.61, 0.833, 17.234], [1.898, 1.208, 19.354], [8.909, 10.306, 15.007], [10.374, 4.967, 10.758], [4.044, 10.387, 16.032], [10.287, 3.111, 19.375], [8.666, 2.243, 16.026]]}, "structure_after_r2SCAN": {"cell_angstrom": [10.5, 10.5, 29.0], "elements": "O O O Si O O Si Si O O O O O O Si O O Si Si O O O Si O O Si Si Si Si O O O Si Si O O O O O O O O O Si O Si O O O O O O Si Si Si O Si O Si O Si O O Si O Si Si O O O O O O O Hf O O O Hf O O O Hf O O O O Hf Hf Hf O Hf Hf Hf O Hf Hf O Hf O Hf Hf O O O Hf Hf O O O O O Hf O O O Hf O O O Hf Hf O Hf O Hf Hf O O O O O O O O O Hf O O O O O O O Sn Ca O O Sn O Sn O O O O O O O Ca Sn O O Sn O Sn O", "tags": "0010101110110011100001100000111101010111100011001100110001111111000011002121222112111212221121211121112122122111121222122221211111122211222212121111111111111111111111", "positions_angstrom": [[1.993, 1.491, 8.759], [4.124, 2.274, 7.362], [7.374, 0.051, 16.828], [9.264, 4.665, 5.838], [8.148, 0.975, 10.513], [5.684, 2.677, 5.331], [6.159, 9.923, 8.664], [5.376, 4.072, 9.554], [0.168, 1.316, 10.779], [8.797, 4.752, 7.393], [1.526, 10.076, 15.269], [0.761, 5.575, 9.168], [2.145, 7.383, 7.823], [10.11, 0.345, 8.515], [6.999, 5.472, 11.233], [0.758, 7.664, 16.117], [3.828, 3.574, 9.437], [0.971, 0.713, 7.752], [4.201, 2.12, 5.757], [4.209, 0.537, 5.395], [8.827, 8.846, 5.848], [1.857, 5.172, 11.668], [9.48, 1.391, 9.666], [0.707, 1.694, 6.469], [6.186, 9.282, 5.827], [2.077, 8.446, 6.59], [9.853, 7.606, 6.158], [4.667, 9.713, 6.215], [2.06, 0.749, 14.223], [6.452, 9.694, 11.961], [6.036, 1.695, 12.275], [6.356, 4.612, 8.385], [0.854, 7.152, 8.787], [0.643, 2.132, 12.063], [7.365, 2.613, 7.462], [6.425, 2.939, 10.134], [4.688, 10.034, 7.804], [0.323, 8.75, 12.654], [1.442, 4.242, 14.015], [0.665, 8.036, 10.133], [0.714, 1.17, 13.384], [10.065, 7.369, 7.784], [2.804, 2.816, 5.184], [7.881, 3.848, 8.379], [5.735, 0.57, 9.73], [6.619, 1.457, 10.716], [1.689, 9.894, 7.194], [1.978, 3.761, 7.461], [2.173, 2.664, 11.992], [6.959, 7.026, 11.68], [3.549, 8.567, 5.914], [7.71, 10.076, 7.851], [4.828, 8.6, 15.726], [2.482, 4.122, 12.713], [2.926, 2.761, 8.33], [8.186, 3.61, 5.165], [1.425, 3.113, 6.075], [6.438, 8.602, 9.581], [8.908, 0.429, 16.356], [9.853, 6.462, 11.915], [7.123, 8.517, 11.071], [10.094, 3.426, 12.119], [3.35, 0.357, 13.349], [10.139, 8.007, 11.398], [9.304, 6.249, 5.421], [7.235, 2.443, 5.839], [7.643, 9.903, 6.24], [7.726, 0.898, 5.549], [9.183, 2.935, 9.182], [5.476, 5.202, 10.706], [0.268, 4.088, 5.505], [0.856, 7.983, 5.606], [8.677, 4.458, 23.789], [10.146, 7.786, 20.217], [2.133, 2.705, 23.413], [6.991, 3.991, 15.187], [8.675, 0.958, 23.785], [0.662, 9.706, 22.028], [10.048, 7.955, 22.314], [4.744, 1.137, 20.263], [7.281, 4.773, 20.068], [0.66, 2.707, 22.026], [1.402, 5.884, 19.899], [10.129, 0.043, 17.481], [10.085, 4.654, 20.219], [3.384, 9.713, 21.83], [7.152, 4.552, 12.61], [2.134, 9.706, 23.415], [2.134, 6.204, 23.409], [7.384, 6.205, 23.417], [2.471, 9.222, 18.041], [9.578, 6.604, 16.656], [4.8, 7.958, 22.312], [3.758, 9.814, 19.599], [3.428, 7.958, 23.781], [6.897, 8.903, 18.266], [8.616, 6.276, 19.594], [7.048, 7.428, 19.62], [7.381, 2.705, 23.414], [2.275, 1.888, 15.426], [6.933, 2.953, 19.878], [9.706, 9.71, 19.348], [0.985, 0.957, 23.841], [0.934, 2.468, 17.522], [3.428, 4.455, 23.78], [10.048, 0.956, 22.314], [10.476, 8.748, 14.556], [6.237, 7.959, 23.842], [5.91, 2.705, 22.024], [4.59, 8.162, 20.214], [2.969, 6.516, 18.941], [3.59, 7.581, 15.652], [5.472, 1.09, 16.837], [3.386, 6.207, 21.826], [5.632, 1.605, 14.782], [5.912, 6.207, 22.027], [4.795, 0.955, 22.314], [0.987, 4.458, 23.839], [4.042, 4.065, 13.257], [8.636, 9.706, 21.83], [7.383, 9.706, 23.414], [10.046, 4.456, 22.314], [8.678, 7.956, 23.787], [8.061, 3.593, 16.805], [0.987, 7.953, 23.84], [3.477, 2.571, 19.546], [2.375, 6.991, 17.043], [5.315, 10.179, 18.383], [0.402, 6.201, 18.254], [10.232, 1.016, 20.198], [3.769, 1.897, 17.613], [8.634, 6.206, 21.831], [0.662, 6.205, 22.02], [6.236, 4.456, 23.838], [1.879, 3.885, 19.693], [4.88, 3.961, 20.049], [4.799, 4.456, 22.31], [6.234, 0.955, 23.84], [3.381, 2.701, 21.827], [3.427, 0.957, 23.79], [7.929, -0.256, 19.38], [8.632, 2.709, 21.83], [5.815, 7.957, 16.865], [5.914, 9.707, 22.021], [1.312, 3.692, 15.893], [5.218, 6.148, 19.417], [9.197, 7.138, 14.788], [9.91, 4.568, 15.975], [5.332, 0.038, 13.393], [2.447, 5.071, 16.631], [5.86, 3.368, 13.635], [8.251, 5.05, 10.224], [8.872, 8.111, 17.909], [8.744, 8.719, 10.991], [5.611, 8.841, 14.332], [8.184, 5.481, 17.708], [6.404, 2.729, 17.869], [8.7, 2.837, 18.759], [9.173, 5.059, 13.712], [1.974, 0.58, 17.213], [2.226, 0.901, 19.366], [9.157, 10.062, 15.031], [10.445, 4.922, 10.776], [4.298, 10.132, 16.056], [10.603, 2.788, 19.357], [8.967, 1.998, 16.038]]}, "run_times": ["melt and quench of 2 cells with the learned potential PET-MAD, 64 runs (166 atoms): 2,030 to 5,473 s each on 4 vCPUs (AMD EPYC, Intel Xeon).", "r²SCAN relaxation, 126 runs (166 atoms): 122 to 878 s each on 16 vCPUs (AMD EPYC, Intel Xeon).", "HSE06 single point, 4 runs (166 atoms): 543 to 712 s each on 16 vCPUs (AMD EPYC, Intel Xeon)."]}